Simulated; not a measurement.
{"formula": "Y6MgSi2S14", "space_group": "P3", "property": "large polarons", "method": {"name": "r²SCAN, by Fröhlich's model and Feynman's solution of it, from the band masses, the Born charges and the vibrations at Γ", "program": "dft", "known_error": "In our tests on six simple semiconductors and halides, the electrons' coupling lay within 20% of the value that follows from measurements in five (listed by Devreese, arXiv:cond-mat/0004497) and was half of it in CuCl (whose measured phonon we took from memory), and holes, edges of d or f bands and compounds of Pb, Bi or Po weren't tested."}, "notes": ["Masses are in electron masses, at the polar phonons' energy from each band edge, and α is the Fröhlich coupling. The model leaves out short-range forces, which can trap a carrier whatever its α.", "The remaining notes are on the crystal's structure and ground state.", "The gap in r²SCAN is typically 20 to 30% too narrow, by our tests."], "structure": {"cell": {"a": 9.882, "c": 5.663}, "sites": [["Y", "3d", 0.1291, 0.3574, 0], ["Y", "3d", 0.3589, 0.2297, 0.5063], ["Mg", "1a", 0, 0, 0.282], ["Si", "1b", "1/3", "2/3", 0.4109], ["Si", "1c", "2/3", "1/3", 0.9195], ["S", "1b", "1/3", "2/3", 0.7812], ["S", "1c", "2/3", "1/3", 0.2891], ["S", "3d", 0.0905, 0.2504, 0.5258], ["S", "3d", 0.107, 0.5846, 0.2632], ["S", "3d", 0.2502, 0.1575, 0.0425], ["S", "3d", 0.5222, 0.1073, 0.77]], "relaxed_in": "r²SCAN", "starting_structure": "a calculated one from the Materials Project"}, "values": {"electron_frohlich_coupling": 1.64, "electron_polaron_binding_meV": 61, "electron_polaron_mass_m_e": 1.1, "hole_frohlich_coupling": 2.29, "hole_polaron_binding_meV": 86, "hole_polaron_mass_m_e": 3.1, "mean_longitudinal_polar_phonon_meV": 36}, "ground_state": {"method": "r²SCAN", "program": "dft", "energy_above_hull_meV_per_atom": 0, "magnetic_order": "none"}, "notes_on_the_results": {"notes": ["ε∞ is 6.39 and ε₀ is 15.8, and 1/ε∞ − 1/ε₀, as a mean over directions, is 0.0925. The longitudinal polar modes that screen most lie between 22 and 64 meV.", "Electrons, at K: the conductivity mass is 0.80, and α uses ⟨√m⟩² = 0.81. Summed over the polar modes, α is 1.64, and with a mean phonon of 36 meV the length √(ħ/2mω) is 11.4 Å. The polaron is bound by 61.0 meV, and its mass is 1.1.", "Holes, at Γ: the conductivity mass is 1.9, and α uses ⟨√m⟩² = 1.6, over 3 bands. Summed over the polar modes, α is 2.29, and with a mean phonon of 36 meV the length √(ħ/2mω) is 8.2 Å. The polaron is bound by 85.7 meV, and its mass is 3.1. The bands' mixing, which is left out, would make the polaron heavier. By direction and band, the masses run from about 0.33 to 4.2 or more, so one mass stands for them only roughly."]}, "run_times": {"this_property": ["r²SCAN DFPT Γ-point phonons, permittivity and Born charges with their ground state (23 atoms, 36 k-points, further k-points of its own for the field's response): 2.6 min on 16 vCPUs (Intel Xeon).", "r²SCAN single point with band energies, 2 runs (23 atoms, 24 k-points): 17 s (bands at 77 k-points) and 25 s (bands at 134 k-points) on 16 vCPUs (AMD EPYC).", "r²SCAN single point with band energies (23 atoms, 24 k-points, bands at 1 k-point): 9 s on 4 vCPUs (AMD EPYC).", "Together these used 53 vCPU-minutes."]}}